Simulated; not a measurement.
{"formula": "CaBi2O4", "space_group": "C2/m", "property": "point defect", "of": {"defect": "N on O's site", "site": ["O", "4i", 0.1831, 0, 0.3236]}, "method": {"name": "r²SCAN supercell at one k-point, searched from several starting structures in PBEsol, corrected for its size, and set against HSE06's band edges", "program": "VASP 6.6.1, with our DFT code for the band edges and the permittivity, and pydefect 0.10.1 for the correction", "known_error": "Twenty-four acceptors' levels were 0.26 eV from measured ones on average, and mostly too deep; formation energies were 0.5 eV off for Schottky and Frenkel pairs, nearly all in halides, and a like calculation of neutral oxygen vacancies was 0.8 eV off."}, "notes": ["N₂ and O₂ are taken as no richer than at 1000 K and 1 bar, and all else is at 0 K.", "Each charge's spin was chosen at a k-point that splits degenerate levels, and in PBEsol unless another came close there, so a higher one may be the true one. Only the nearest neighbours are listed, so longer bonds may be left out. In such a compound of Bi, HSE06's gap may be too wide as well as too narrow, and the levels' depths err with it. The edges' error also passes into the formation energies of charged states, and of those with a shallow or localised carrier."], "caution": "Some of these results are doubtful; see the notes after them.", "values": {"host_band_gap_eV": 2.91, "stable_charges": null, "transition_levels": [{"charges": "+3/+1", "above_valence_band_eV": null, "below_conduction_band_eV": null}, {"charges": "+1/0", "above_valence_band_eV": null, "below_conduction_band_eV": null}, {"charges": "0/-1", "above_valence_band_eV": 1.3, "below_conduction_band_eV": 1.62}], "formation_energy_with_fermi_level_at_valence_band_top_eV": {"+3": 0.24, "+2": 1.43, "+1": null, "0": 3.59, "-1": 4.89}, "formation_energy_with_fermi_level_in_mid_gap_eV": null, "growth_for_these_energies": {"favours_the_defect": "most", "chemical_potentials_from_elements_at_0_K_eV": {"N": -1.03, "O": -2.14}, "in_equilibrium_with": ["the phases into which the crystal would decompose, in its place", "elemental Bi", "N₂ gas at 1000 K and 1 bar", "solid Bi₂O₃ from the Materials Project"]}, "unpaired_electrons": {"+3": 2, "+1": 0, "0": 1, "-1": 0}, "capture_of_a_carrier": {"charge_before": 0, "captures": "electron", "zero_phonon_line_eV": 1.62, "relaxation_energy_eV": 1.04, "mean_phonon_energy_meV": 37, "huang_rhys_factor": 28.1, "classical_barrier_to_nonradiative_capture_eV": 0.08, "emission_peak_if_radiative_eV": null, "emission_width_at_300_K_eV": null}}, "structure": {"cell": {"a": 11.241, "b": 3.519, "c": 6.653, "beta": 112.82}, "sites": [["Ca", "2a", 0, 0, 0], ["Bi", "4i", 0.2131, 0, 0.7294], ["O", "4i", 0.1831, 0, 0.3236], ["O", "4i", 0.368, 0, 0.0434]], "relaxed_in": "r²SCAN", "starting_structure": "a calculated one from the Alexandria database"}, "ground_state": {"method": "r²SCAN", "program": "our DFT code", "energy_above_hull_meV_per_atom": 27, "magnetic_order": "none"}, "notes_on_the_results": {"notes": ["Charges from +3 to −1 were calculated, in a supercell of 56 atoms whose images lie 9.7 Å apart. There, at one mean-value k-point, away from Γ, VASP relaxed 19 defect structures with PBEsol, and then, with r²SCAN, the best at each charge that the defect held. A relaxation stops, often at its first step in the second functional, once it is predicted to gain under 4 meV more in the first or 8 meV in the second, and that gain is counted. One that runs out of steps may have up to 50 meV left. The size correction (after Kumagai and Oba) uses a static permittivity of 7 to 43 by axis. Of two sites it is on the one that is lowest at a charge of −1, by 0.14 eV in PBEsol. Its other charges were started only there, and on another site its levels may differ.", "Aligned by the mean electrostatic potential, HSE06's valence-band top lies 0.47 eV below r²SCAN's, and its conduction-band bottom 0.25 eV above r²SCAN's, whose gap is 2.19 eV with the supercell's settings. These values leave out spin–orbit coupling, which narrows the ground state's gap by 0.07 eV. Unless it is said below, a deep level stays put while those edges move, so its depth changes by that edge's shift.", "At a charge of −1, it has 3 Bi at 2.19 to 2.35 Å and 1 Ca at 2.38 Å, where O had 3 Bi at 2.21 to 2.59 Å and 1 Ca at 2.33 Å. At a charge of 0, with one unpaired electron and 67% of the atoms' spin on one N, it has 3 Bi at 2.23 to 2.72 Å and 1 Ca at 2.37 Å, where O had 3 Bi at 2.21 to 2.59 Å and 1 Ca at 2.33 Å. At a charge of +3, with two unpaired electrons and 82% of the atoms' spin on one N and one O, it has 1 O at 1.24 Å and 1 Ca at 2.42 Å, where O had 3 Bi at 2.21 to 2.59 Å and 1 Ca at 2.33 Å (of which 3 Bi are now 2.42 to 3.20 Å away), and lies 0.6 Å off the site, and one O atom has moved 2.2 Å towards the defect's site.", "At a charge of +1 it or the atoms near it can rearrange, but the best such structure that was found misses being stable by 0.17 eV where it comes nearest: it has 1 O at 1.46 Å, 3 Bi at 2.26 to 2.77 Å and 1 Ca at 2.47 Å, where O had 3 Bi at 2.21 to 2.59 Å and 1 Ca at 2.33 Å, and lies 0.3 Å off the site, and one O atom has moved 1.2 Å towards the defect's site.", "These energies put the crystal 14 meV per atom above its competing phases of other formulas, which is within the functional's error, so it is taken as level with them, which narrows the chemical potentials' range or fixes them.", "At a charge of 0 the defect can capture an electron from the conduction-band bottom, which frees 1.62 eV. The atoms then move, by 4.6 amu^½ Å in mass-weighted distance, and give 1.04 eV to phonons, so the emission peaks at 0.58 eV. Of that relaxation, 0.38 eV is the correction for the cell's size, mostly for the ions' polarisation beyond it. The motion and its forces are only those within the cell. By the forces that set off that motion, the phonons' mean energy is 37 meV, and so the Huang–Rhys factor is 28. That makes the band 0.46 eV wide at half its height in the cold, and 0.59 eV at 300 K. The two states' parabolas cross 0.08 eV up, which is the classical barrier to capture without light. Any error in HSE06's gap passes into these energies. Stiff modes rule the phonons' mean energy, so the Huang–Rhys factor is a lower bound. By these energies so much of what the capture frees goes to phonons that it would hardly give light, so its peak and width are only for information. In our tests in GaN, this method's emission peaks were 0.15 to 0.9 eV too low.", "The closed shell at a charge of +1 came out unstable beside a stable open one, from whose structure it wasn't started. So a lower form or spin of it may have been missed, and its energy and levels aren't settled. That charge may be the lowest in mid-gap, so the energy there isn't settled.", "These numbers aren't settled, and are only for information. The charges that came out stable are +3, 0 and −1. With the Fermi level at the valence-band top, the formation energy came out at 2.65 eV at a charge of +1. Counted from the valence-band top, the runs put the level (+3/0) at 1.12 eV. In mid-gap the formation energy came out at 3.43 eV.", "The remaining notes are on the crystal's structure and ground state.", "The crystal lies 27 meV per atom above another structure of this formula, one from the Materials Project in space group C2/c.", "Without spin–orbit coupling, a wide gap in r²SCAN of an oxide of Bi is typically within about 10% of the measured edge of absorption."]}, "run_times": {"this_property": ["Our DFT code, r²SCAN single point (7 atoms, 80 k-points): 6 s on 4 vCPUs (AMD EPYC).", "Our DFT code, HSE06 single point with band energies (7 atoms, 80 k-points, bands at 2 k-points): 36 s on 16 vCPUs (AMD EPYC).", "Our DFT code, r²SCAN single point with band energies (7 atoms, 225 k-points, bands at 4 k-points): 9 s on 4 vCPUs (AMD EPYC).", "Our DFT code, r²SCAN DFPT Γ-point phonons, permittivity and Born charges with their ground state (7 atoms, 120 k-points, further k-points of its own for the field's response): 20 s on 16 vCPUs (AMD EPYC).", "pydefect, finite-size charge corrections, 22 runs: 2 to 3 s each on 4 vCPUs, summing to 54 s.", "Its runs, timed or not, include those on the perfect crystal, and any on an element, but not those behind its hull of competing phases."]}}